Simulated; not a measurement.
{"formula": "ThZn2", "space_group": "P6/mmm", "property": "Raman spectrum", "method": {"name": "harmonic modes at Γ, from force constants by perturbation theory in r²SCAN", "program": "The DFT code, with our own scripts for the modes and their symmetries", "known_error": "In our tests on 8 metals, half of 23 measured Raman lines were met within 2.1%, but three were 13 to 15% off."}, "notes": ["The lines' areas aren't calculated.", "The k-points can move a metal's low modes far: in our tests a denser mesh raised one by half in one metal, and made a large imaginary one real in another.", "The vibrations are calculated without spin–orbit coupling, which can shift them with such heavy atoms.", "The remaining notes are on the crystal's structure and ground state.", "A real form can lie above another if it is made at high pressure or temperature. DFT can also misrank two forms, as r²SCAN puts rutile above anatase, and hcp Co above bcc."], "caution": "Some of these results are doubtful; see the notes after them.", "structure": {"cell": {"a": 4.52, "c": 3.633}, "sites": [["Th", "1a", 0, 0, 0], ["Zn", "2d", "1/3", "2/3", 0.5]], "relaxed_in": "r²SCAN", "starting_structure": "a measured one from the Crystallography Open Database"}, "values": {"lines_allowed_by_symmetry": 1, "strongest_line_cm-1": 191, "strongest_line_percent_of_area": null, "strongest_line_efficiency_1e-9_per_cm_per_sr": null, "total_efficiency_1e-9_per_cm_per_sr": null, "lines": [{"frequency_cm-1": 191, "symmetry": "E2g", "kinetic_energy_and_motion": "Zn 100%"}], "optical_modes_by_where_symmetry_allows_them": {"Raman": "E2g", "infrared": "A2u + E1u", "neither Raman nor infrared": "B1g"}}, "ground_state": {"method": "r²SCAN", "program": "dft", "energy_above_hull_meV_per_atom": 22, "magnetic_order": "none"}, "notes_on_the_results": {"notes": ["In r²SCAN the crystal has no gap, so any laser would be in resonance.", "Its harmonic spectrum, by frozen waves, has a mode of 100i cm⁻¹ at A, so the crystal may distort at 0 K, and all of this is for the undistorted structure.", "The remaining notes are on the crystal's structure and ground state.", "The crystal lies 22 meV per atom above another structure of this formula, one built by analogy with a form of ThHg₂, in space group P6_3/mmc."]}, "run_times": {"this_property": ["r²SCAN DFPT Γ-point phonons with their ground state (3 atoms, 4,050 k-points): 1.9 min on 16 vCPUs (AMD EPYC)."]}}